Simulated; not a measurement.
{"formula": "La3RhGa", "space_group": "C2/m", "property": "electric field gradients and quadrupole couplings", "method": {"name": "r²SCAN", "program": "dft", "known_error": "In our tests on 74 crystals, 83 quadrupole couplings of various elements lay typically 10% from the measured ones, and within 25% four times in five, though small ones can be far off."}, "notes": ["The gradients are for atoms at rest. Vzz is the tensor's principal value of largest size. A coupling is the size of eQVzz/h, for the isotope's tabulated quadrupole moment Q (Stone, IAEA, INDC(NDS)-0833, 2021). A site's number counts its element's sites in the structure's order.", "At La1, La2, La3 and Rh, a coarser mesh of k-points may change the gradient by up to a quarter, or by 0.04 × 10²¹ V/m² where it is small."], "structure": {"cell": {"a": 11.75, "b": 5.473, "c": 9.496, "beta": 111.98}, "sites": [["La", "4i", 0.1232, 0, 0.413], ["La", "4i", 0.3466, 0, 0.8643], ["La", "4i", 0.3747, 0, 0.2297], ["Rh", "4i", 0.3948, 0, 0.5575], ["Ga", "4i", 0.0867, 0, 0.9443]], "relaxed_in": "r²SCAN", "starting_structure": "a calculated one from the Alexandria database"}, "values": {"sites": {"La1": {"Vzz_1e21_V_per_m2": -8.43, "asymmetry": 0.41, "isotope": "139La", "quadrupole_coupling_size_MHz": 42.0, "highest_NQR_line_MHz": 8.84}, "La2": {"Vzz_1e21_V_per_m2": 6.69, "asymmetry": 0.33, "isotope": "139La", "quadrupole_coupling_size_MHz": 33.3, "highest_NQR_line_MHz": 7.06}, "La3": {"Vzz_1e21_V_per_m2": 7.33, "asymmetry": 0.24, "isotope": "139La", "quadrupole_coupling_size_MHz": 36.5, "highest_NQR_line_MHz": 7.77}, "Rh": {"Vzz_1e21_V_per_m2": -16.5, "asymmetry": 0.08}, "Ga": {"Vzz_1e21_V_per_m2": -2.96, "asymmetry": 0.24, "Vzz_axis": "along b", "isotope": "69Ga", "quadrupole_coupling_size_MHz": 12.2, "highest_NQR_line_MHz": 6.17}}}, "ground_state": {"method": "r²SCAN", "program": "dft", "energy_above_hull_meV_per_atom": 62, "magnetic_order": "none"}, "notes_on_the_results": {"notes": ["By Löwdin's projections, Ga's p orbital along the axis of Vzz holds 0.77 electrons, and the two across it 0.75 each on average. These counts move charge from anions to cations, so they compare only between sites with like neighbours, and to about 0.03 electron. In our tests an imbalance of under 0.2 electron followed the gradient poorly."]}, "run_times": {"this_property": ["r²SCAN single point with electric field gradients, 2 runs (10 atoms): 26 s (720 k-points) and 28 s (1,536 k-points) on 16 vCPUs (AMD EPYC).", "r²SCAN single point (10 atoms, 384 k-points): 21 s on 16 vCPUs (AMD EPYC).", "Together these used 20 vCPU-minutes."]}}